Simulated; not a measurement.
{"formula": "FeAlF6", "space_group": "P-31c", "property": "relaxed structure and formation energy", "method": {"name": "r²SCAN+U (U = 2.5 eV on Fe)", "program": "dft", "known_error": "On oxides and halides with a U in our tests, it missed measured formation enthalpies by 0.03 eV per atom and volumes by 1% on average. Its competing phases and elements may have used any of our builds. Put on one zero, their energies agreed within 0.13 meV per atom in nine of ten, but about one magnetic run in fifty ended in another state."}, "notes": ["A learned potential took the relaxation's first steps, and DFT finished it. No distortion of lower symmetry was looked for, except any that an order of spins or orbitals brings, so the crystal may be unstable against one.", "The hull is built from a list of measured and predicted phases of these elements, in the same method. Most of those were relaxed by a learned potential and then loosely by DFT, which in a few left the potential's cell as it was.", "The energies of the metals with a U, and of O₂, F₂ and Cl₂, each have a shift that is fitted to measured formation enthalpies.", "In our tests on fluorides of Cr and Co, the method favoured the metal's higher valence by about 0.2 eV per metal atom, which bears on the energy above the hull.", "The formation energy is relative to Fe's fitted energy, fcc Al and F₂'s fitted energy.", "In our tests on five chlorides and bromides, the gap in r²SCAN with a U was up to 1.5 eV too narrow. We have tested no fluoride, whose gap may be several eV too narrow.", "r²SCAN+U can choose the wrong magnetic order, or give one to a crystal that really has none."], "structure": {"cell": {"a": 4.797, "c": 8.834}, "sites": [["Fe", "2c", "1/3", "2/3", 0.25], ["Al", "2b", 0, 0, 0], ["F", "12i", 0.0319, 0.3223, 0.1187]], "relaxed_in": "r²SCAN+U (U = 2.5 eV on Fe)", "before_relaxation": {"source": "a calculated one from the Alexandria database", "space_group": "P-31c", "cell": {"a": 4.895, "c": 8.948}, "sites": [["Fe", "2c", "1/3", "2/3", 0.25], ["Al", "2b", 0, 0, 0], ["F", "12i", 0.0397, 0.3232, 0.1185]]}}, "values": {"formation_energy_eV_per_atom": -3.231, "energy_above_hull_meV_per_atom": 30, "band_gap_eV": 4.15, "gap_is_direct": true, "least_direct_gap_eV": 4.15, "density_g_per_cm3": 3.71, "volume_Å3_per_atom": 11.0, "magnetic_order": "antiferromagnetic", "kind_of_order_is_decided_in_this_method": true, "net_moment_μB_per_formula_unit": 0.0, "dimensions_of_bonding": 3, "is_polar": false, "nearest_neighbours_Å": {"Al–F": 1.81, "Fe–F": 1.94}, "neighbours": {"Fe": "6 F at 1.94 Å [FeF₆ octahedron, angles 85 to 100°]", "Al": "6 F at 1.81 Å [AlF₆ octahedron]", "F": "1 Al at 1.81 Å and 1 Fe at 1.94 Å (Al–F–Fe 141°)"}, "shortest_distances_of_other_pairs_Å": {"Fe–Al": 3.54}, "lowest_mixture_of_other_formulas": [{"formula": "AlF3", "space_group": "R-3c", "share_of_atoms": 0.5, "formation_energy_eV_per_atom": -3.886, "structure_is_from": "the Materials Project"}, {"formula": "FeF3", "space_group": "R-3c", "share_of_atoms": 0.5, "formation_energy_eV_per_atom": -2.638, "structure_is_from": "the Materials Project"}], "energy_above_that_mixture_meV_per_atom": 30}, "notes_on_the_results": {"notes": ["Through its 6 F, Fe shares corners with 6 Al. Through its 6 F, Al shares corners with 6 Fe.", "Another structure of this formula, one from Alexandria in space group R-3, lies 17 meV per atom below the crystal. That structure has a formation energy of −3.248 eV per atom and 11.6 Å³ per atom, and is listed with 8 atoms in its primitive cell. On its own mesh of k-points, that structure's gap is 4.2 eV in r²SCAN+U (a full calculation may find another magnetic order, and a gap that differs by about 1 eV).", "Occupations of the d shells' natural orbitals, out of 1 for each spin, with U = 2.5 eV on Fe: Fe, majority 0.99 × 5 and minority 0.18 × 2, 0.08 × 3.", "The band gap is direct, at a point near k = (0.67, −0.33, 0.27). The conduction bands are as low at a point near k = (0.33, 0.33, 0.33), to within 0.01 eV. Here k is in the reciprocal axes of the conventional cell."]}, "run_times": {"relaxation_and_ground_state": ["The learned potential PET-OMat, first guess at the structure, which DFT may not use (16 atoms): 12 s on 4 vCPUs (AMD EPYC).", "r²SCAN+U single point, 5 runs (16 atoms, spin-polarised): from 8 s (48 k-points, light settings) to 11 s (75 k-points) on 4 vCPUs (AMD EPYC), summing to 46 s.", "r²SCAN+U single point, 6 runs (spin-polarised): from 6 s (32 atoms, 24 k-points, light settings) to 13 s (16 atoms, 320 k-points) on 16 vCPUs (AMD EPYC), summing to 54 s.", "r²SCAN+U relaxation (16 atoms, 75 k-points, spin-polarised, 7 steps): 9 s on 16 vCPUs (AMD EPYC).", "r²SCAN+U single point (16 atoms, 48 k-points, light settings): 8 s on 4 vCPUs (AMD EPYC).", "r²SCAN+U single point with band energies, 2 runs (16 atoms, 320 k-points, spin-polarised): 16 s (bands at 13 k-points) and 19 s (bands at 70 k-points) on 16 vCPUs (AMD EPYC).", "Together these used 31 vCPU-minutes."]}}